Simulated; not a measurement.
{"formula": "InP", "space_group": "F-43m", "property": "sound speeds, the Debye temperature, and rough estimates of the thermal conductivity", "method": {"name": "Christoffel's equation for sound, starting from the crystal as relaxed in MS2", "program": "VASP 6.6.1", "run_in": "MS2", "by_quantity": ["Debye temperature, longitudinal speed of sound, transverse speed of sound: MS2, from the elastic constants"], "in_general": "The elastic constants, from strained cells in the ground state's own method, give the speeds and the Debye temperature. Cahill's model gives the conductivity of a glass, and Slack's formula a rough one for the crystal, with no scattering calculated and the anharmonicity guessed from Poisson's ratio. In our test on 51 measured crystals, with r²SCAN's elastic constants, Slack's was typically off by a factor of 2.6, either way. The ground state's own program gives the stresses. Our own scripts fit the elastic constants to them, and apply the published formulas."}, "values": {"longitudinal_sound_speed_of_a_polycrystal_in_km/s": 4.86, "shear_sound_speed_of_a_polycrystal_in_km/s": 2.63, "Debye_mean_of_the_sound_speeds_in_km/s": 2.91, "highest_sound_speed_in_any_direction_in_km/s": 5.16, "lowest_sound_speed_in_any_direction_in_km/s": 2.13, "acoustic_impedance_of_a_polycrystal_in_MRayl": 22.8, "Debye_temperature_from_the_elastic_constants_in_K": 293, "least_lattice_thermal_conductivity_at_300_K_by_Cahill's_model_in_W/(m_K)": 0.6, "lattice_thermal_conductivity_at_300_K_by_Slack's_formula_in_W/(m_K)": 11.9}, "structure": {"cell": {"a": 5.905}, "sites": [["In", "4a", 0, 0, 0], ["P", "4c", 0.25, 0.25, 0.25]], "relaxed_in": "MS2", "starting_structure": "a measured one from the Crystallography Open Database"}, "notes_on_the_results": {"notes": ["Sound, from the elastic constants by VASP's MS2: in a polycrystal 4.86 km/s lengthwise and 2.63 in shear, from a bulk modulus of 67.6 GPa, a shear modulus of 32.5 GPa and a density of 4.70 g/cm³. Its acoustic impedance is 22.8 MRayl.", "The three waves' speeds in km/s are 4.52, 3.03 and 3.03 along a. Over all directions they range from 2.13 to 5.16.", "Debye temperature: 293 K, from a mean speed of 2.91 km/s, which is over the single crystal's directions and weights the slowest waves most.", "Cahill's model gives 0.60 W/(m K) at 300 K for the conductivity that its lattice would have as a glass, which is roughly the least that it could have.", "Slack's formula gives 12 W/(m K) at 300 K, for 2 atoms in the primitive cell and a Grüneisen parameter of 1.73, which is only guessed from Poisson's ratio, 0.29. No scattering of phonons was calculated."]}, "run_times": {"this_calculation": ["The learned potential PET-OMat, finite-difference Hessian to precondition DFT's relaxation, 2 runs (2 atoms): 8 to 10 s each on 4 vCPUs (AMD EPYC).", "VASP, MS2 relaxation in a fixed cell for the elastic constants, 2 runs (2 atoms, 1,024 k-points, 3 steps): 67 to 97 s each on 16 vCPUs (AMD EPYC).", "Together these used 45 vCPU-minutes."]}}